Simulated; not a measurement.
{"formula": "YMnO3", "space_group": "P6_3cm", "property": "the gap and the moments in a hybrid functional", "method": {"name": "a hybrid functional, starting from the crystal as relaxed in r²SCAN+U (U = 1.7 eV on Mn)", "program": "dft", "settings": {"hybrid": "r2SCANh"}, "run_in": "r²SCANh", "as_run": ["The DFT code calculated the crystal as relaxed in r²SCAN+U, with no atom moved and in its magnetic order, in r²SCANh, which has 10% exact exchange at every range, with the rest of exchange and correlation from r²SCAN."], "in_general": "Bands and any moments are made self-consistent in the hybrid from the ground state's magnetic order, with atoms held and without spin–orbit coupling. The less a crystal screens, the more exact exchange it needs. In our tests against 125 nonmagnetic solids' measured gaps, HSE06 was mostly nearer where PBE0 gave under 5 eV, which averaged 0.5 too wide. PBE0 was nearer above. Beyond 6.5 eV both fell short. The DFT code gives the levels and the moments, and our own scripts find the band edges among them."}, "notes": ["The DFT code calculated the crystal as relaxed in r²SCAN+U, with no atom moved and in its magnetic order, in r²SCANh, which has 10% exact exchange at every range, with the rest of exchange and correlation from r²SCAN."], "values": {"band_gap_by_r²SCANh_in_eV": 2.04}, "structure": {"cell": {"a": 6.138, "c": 11.446}, "sites": [["Y", "2a", 0, 0, 0], ["Y", "4b", "1/3", "2/3", 0.044], ["Mn", "6c", 0.3338, 0, 0.2753], ["O", "2a", 0, 0, 0.2986], ["O", "4b", "1/3", "2/3", 0.2561], ["O", "6c", 0.3066, 0, 0.1122], ["O", "6c", 0.3596, 0, 0.4383]], "relaxed_in": "r²SCAN+U (U = 1.7 eV on Mn)", "starting_structure": "a measured one from the Crystallography Open Database"}, "notes_on_the_results": {"notes": ["Band gap (r²SCANh): 2.04 eV, direct, at Γ. Both edges belong to the majority spin. r²SCAN+U's own gap is 1.30 eV, and direct.", "Moments in r²SCANh: Mn 3.23 (3.25 before) μB, with a net moment of 1.33 μB per formula unit."], "on_the_method": {"caveats": ["Its ground state is ferrimagnetic by opposed spins, unequal in size or number, on sites that are all alike in the starting structure."]}}, "run_times": {"this_calculation": ["r²SCANh single point with band energies (30 atoms, 24 k-points, bands at 2 k-points, spin-polarised): 2.1 min on 16 vCPUs (AMD EPYC)."]}}